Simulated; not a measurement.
{"formula": "Cs2HfF6", "space_group": "P-3m1", "property": "doping limits", "method": {"name": "r²SCAN supercells of the charged native defects, at one k-point, corrected for their size, and set against HSE06's band edges", "program": "VASP 6.6.1, with our DFT code for the band edges and the permittivity, and pydefect 0.10.1 for the correction", "known_error": "Where two crystals' limits differed by 0.75 eV or more, the one with the lower value had reached the higher measured carrier density in 26 of 26 p-type pairs, mostly against three oxides, and 36 of 47 n-type ones, and in wide gaps the limits can be too hopeful by 0.7 eV or more."}, "notes": ["The limits are from vacancies of Cs, Hf and F; the vacancy of a whole HfF₆ ion; interstitial Cs, Hf and F; the antisites F on Cs, F on Hf, Cs on F, Hf on F and Hf on Cs. Net charges are in brackets, with any spin. With its electrons paired, each is taken at its usual charges, or, if it has none, at growing charges of both signs, up to one that is too great for it, and beyond 4 only as far as its ions' full charges lead. Unpaired electrons are tried where one of those states has a level for them. A listed state needn't be the defect's stable one anywhere in the gap, and at a high charge may include carriers that the host traps beside it. No molecular ion was calculated as an interstitial. The supercell has 54 atoms, and its images lie 10.0 Å apart. There, at one mean-value k-point, away from Γ, VASP relaxed 63 defect structures with PBEsol, and then, with r²SCAN, each defect's best at each charge that it held. A relaxation stops, often at its first step in the second functional, once it is predicted to gain under 4 meV more in the first or 8 meV in the second, and that gain is counted. One that runs out of steps may have up to 50 meV left. The size correction (after Kumagai and Oba) uses a static permittivity of 7.2 to 7.5 by axis.", "A limit is the Fermi level at which the first of these native defects costs nothing, and says nothing of whether a dopant dissolves or is shallow. The growth may be as rich in F as the element is at 0 K, and isn't limited by the hot gas.", "The remaining notes are on the crystal's structure and ground state.", "The gap of a halide in r²SCAN is typically 25 to 35% too narrow, by our tests."], "caution": "Some of these results are doubtful; see the notes after them.", "values": {"host_band_gap_eV": 9.58, "p_type_limit_above_valence_band_eV": 0.98, "n_type_limit_below_conduction_band_eV": 0.6, "growth_for_these_limits": "the best for each doping", "are_only_lower_bounds": true}, "structure": {"cell": {"a": 6.382, "c": 4.982}, "sites": [["Cs", "2d", "1/3", "2/3", 0.3033], ["Hf", "1a", 0, 0, 0], ["F", "6i", 0.1514, 0.8486, 0.7778]], "relaxed_in": "r²SCAN", "starting_structure": "a measured one from the Crystallography Open Database"}, "ground_state": {"method": "r²SCAN", "program": "our DFT code", "energy_above_hull_meV_per_atom": 0, "magnetic_order": "none"}, "notes_on_the_results": {"notes": ["Aligned by the mean electrostatic potential, HSE06's valence-band top lies 1.04 eV below r²SCAN's, and its conduction-band bottom 0.27 eV above r²SCAN's, whose gap is 8.27 eV with the supercell's settings. These values leave out spin–orbit coupling, which narrows the ground state's gap by 0.06 eV. HSE06 can make a gap this wide too narrow, and both limits too hopeful. In our tests the limits were up to 0.7 eV too hopeful in main-group oxides and nitrides, and the gaps fell shortest in salts, while those of titanates and a tantalate were about right. The chemical potentials are bounded by the crystal's competing phases, calculated in our DFT code with r²SCAN at 0 K. Any lower form of its own formula is ignored.", "p-type limit: 0.98 eV, counted from the valence-band top into the gap. With the Fermi level there, the HfF₆ vacancy (2+) costs nothing. This is in the growth that favours p-type doping most, with chemical potentials, counted from the elements at 0 K, of −6.39 eV for Cs, −20.68 eV for Hf and 0.00 eV for F, in equilibrium with F₂ and solid CsHfF₅ (structure by analogy). The limit depends on how stable solid CsHfF₅ really is, for which only a predicted structure was used.", "In that growth, with the Fermi level at the valence-band top, the formation energies, in the order in which the donors would pin it, are −1.97 eV for the HfF₆ vacancy (2+), −0.64 eV for interstitial F (+), −0.39 eV for the F vacancy (+), −0.13 eV for Cs on F (2+), 0.57 eV for interstitial Cs (2+, spin 1/2), 2.44 eV for interstitial Hf (4+), 1.38 eV for interstitial Cs (+), 8.49 eV for Hf on F (5+), 9.21 eV for Hf on F (4+, spin 1/2), 12.81 eV for Hf on F (3+), 5.21 eV for the HfF₆ vacancy (+, spin 1/2), 7.49 eV for Cs on F (+, spin 1/2), 17.52 eV for Hf on F (2+, spin 1/2) and 24.20 eV for Hf on F (+). For interstitial Hf (3+) and Hf on Cs (3+) there is only a rough estimate from PBEsol, by which each would pin the Fermi level later. Around the HfF₆ vacancy (2+), its 6 nearest Cs (at first 3.98 Å away) move about 0.15 Å outwards, counted from where the ion's middle was.", "n-type limit: 0.60 eV, counted from the conduction-band bottom into the gap. With the Fermi level there, the Cs vacancy (−) costs nothing. This is in the growth that favours n-type doping most, with chemical potentials, counted from the elements at 0 K, of −0.20 eV for Cs, 0.00 eV for Hf and −5.51 eV for F, in equilibrium with elemental Hf and solid CsF from the Materials Project.", "In that growth, with the Fermi level at the conduction-band bottom, the formation energies, in the order in which the acceptors would pin it, are −0.60 eV for the Cs vacancy (−), −0.53 eV for interstitial F (−), −1.04 eV for F on Cs (2−), 0.86 eV for the Hf vacancy (4−), 0.59 eV for the F vacancy (−), 4.28 eV for F on Hf (5−), 3.17 eV for Cs on F (2−), 6.58 eV for F on Hf (4−, spin 1/2), 5.60 eV for the Hf vacancy (3−, spin 1/2), 6.09 eV for Hf on F (3−), 5.00 eV for Hf on F (2−, spin 1/2), 2.73 eV for Cs on F (−, spin 1/2), 10.94 eV for F on Hf (3−), 4.80 eV for Hf on F (−), 5.39 eV for F on Cs (−, spin 1/2), 16.12 eV for F on Hf (2−, spin 1/2) and 22.12 eV for F on Hf (−, spin 1). Where a defect costs more at a greater charge, by these energies it never takes that charge with the Fermi level in the gap. For F on Cs (4−) and a lower form of F on Hf (5−) there is only a rough estimate from PBEsol, by which each would pin the Fermi level later. Around the Cs vacancy (−), its 12 nearest F (at first 3.10 to 3.30 Å away) move about 0.1 Å outwards.", "The HfF₆ vacancy (3+), F on Cs (2+), F on Cs (+), F on Hf (3+), F on Hf (2+), Cs on F (4+) and Cs on F (3+) are left out, since each doesn't hold that charge here, and takes electrons from the valence band or from distant atoms. Cs on F (4−) is left out, since it doesn't hold that charge here, and gives electrons to the conduction band or to distant atoms. F on Hf (+) is left out, since it gave no energy, so a limit may in truth lie deeper in the gap. Whether a defect holds a charge was tested only in PBEsol or r²SCAN, so a state that is left out might be held with the Fermi level between r²SCAN's band edge and HSE06's. The p-type limit lies beyond r²SCAN's own band edge, so such a state could pin the Fermi level sooner. One of the runs for each of F on Hf (3+) and F on Hf (−, spin 1) gave no usable energy, so a cheaper form may have been missed.", "A self-trapped hole in the perfect crystal, which isn't counted here, costs nothing with the Fermi level 1.89 eV above the valence-band top, so by this method it pins the Fermi level there first.", "A self-trapped electron in the perfect crystal, which isn't counted here, costs nothing with the Fermi level 1.31 eV below the conduction-band bottom, so by this method it pins the Fermi level there first.", "The remaining notes are on the crystal's structure and ground state.", "Learned potentials relaxed some other structures of this formula and put them higher, and DFT didn't calculate them, so one may still be lower."]}, "run_times": {"this_property": ["Our DFT code, r²SCAN single point (9 atoms, 60 k-points): 3 s on 4 vCPUs (Intel Xeon Platinum 8488C).", "Our DFT code, HSE06 single point with band energies (9 atoms, 36 k-points, bands at 2 k-points): 36 s on 16 vCPUs (Intel Xeon).", "Our DFT code, r²SCAN single point with band energies (9 atoms, 150 k-points, bands at 4 k-points): 8 s on 4 vCPUs (Intel Xeon 6975P-C).", "Our DFT code, r²SCAN DFPT Γ-point phonons, permittivity and Born charges with their ground state (9 atoms, 60 k-points, further k-points of its own for the field's response): 32 s on 4 vCPUs (AMD EPYC).", "pydefect, finite-size charge corrections, 91 runs: 2 to 4 s each on 4 vCPUs, summing to 4.3 min.", "Its runs, timed or not, include those on the perfect crystal, and any on an element, but not those behind its hull of competing phases."]}}